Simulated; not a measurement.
{"formula": "MgRh4CuGa2", "space_group": "P4/mmm", "property": "orbital make-up of the electronic states", "method": {"name": "r²SCAN, with Löwdin's projections of the states", "program": "our DFT code", "known_error": "In our tests on 61 crystals, our DFT code and VASP agreed within 0.05 eV on a centre and 1 point on a share nine times in ten, but another choice of orbitals often changes a share by 10 to 60% of itself, and typically moves a centre by 0.1 eV, or by 0.3 for an early metal's d and 0.7 for a metal's p."}, "notes": ["Our DFT code projects the states on free atoms' orbitals, made orthogonal by Löwdin's method, and our own script averages over energy, so counts and shares are approximate.", "A shell's centre is the mean energy of the middle 80% of its filled states, over all its element's atoms, and its marks are the means around their 10% and 90% points. Its count includes its share of the bonds, so a formally empty shell has one too.", "Energies are from the Fermi level, and states are counted down to −12 eV, or −17 for Ga 4s and Ga 4p. A shell may have gaps between its marks, so its centre is a mean and needn't be a level. Weight in a distant band can pull a mark far out, and the centre too.", "Densities of states are of both spins, and are converged to about 5%, except beside narrow peaks and in dips. Those at the Fermi level are averaged over about 0.1 eV, so beside a steep edge they take in its tail.", "The rest of the states lies in shells that aren't named, such as most elements' outer s, or in no orbital, as between the atoms. Most metals' empty p shells aren't projected on, so their neighbours' counts and shares take in part of that weight."], "values": {"filled_shells": {"Rh 4d": {"electrons_per_atom": 8.5, "centre_eV": -2.3, "lower_mark_eV": -4.4, "upper_mark_eV": -0.6}, "Cu 3d": {"electrons_per_atom": 9.7, "centre_eV": -2.44, "lower_mark_eV": -3.9, "upper_mark_eV": -0.9}, "Ga 4s": {"electrons_per_atom": 1.2, "centre_eV": -7.11, "lower_mark_eV": -8.6, "upper_mark_eV": -2.5}, "Ga 4p": {"electrons_per_atom": 2.3, "centre_eV": -3.65, "lower_mark_eV": -5.7, "upper_mark_eV": -1.1}}, "states_at_the_fermi_level_per_eV_per_atom": 0.52, "mean_states_per_eV_per_atom_in_ranges_from_the_fermi_level": {"−1.5 to 0 eV": 1.21, "−0.3 to 0 eV": 0.83, "0 to 0.3 eV": 0.41, "0 to 1.5 eV": 0.26}, "shares_at_the_fermi_level_percent": {"Rh 4d": 72, "Cu 3d": 13, "Ga 4p": 8, "Ga 4s": 2, "the rest": 6}, "states_at_the_fermi_level_per_eV_per_atom_of_its_element": {"Rh 4d": 0.74, "Cu 3d": 0.52, "Ga 4s": 0.038, "Ga 4p": 0.17}}, "structure": {"cell": {"a": 4.24, "c": 5.99}, "sites": [["Mg", "1a", 0, 0, 0], ["Rh", "4i", 0, 0.5, 0.2566], ["Cu", "1d", 0.5, 0.5, 0.5], ["Ga", "1b", 0, 0, 0.5], ["Ga", "1c", 0.5, 0.5, 0]], "relaxed_in": "r²SCAN", "starting_structure": "a calculated one from the Open Quantum Materials Database"}, "ground_state": {"method": "r²SCAN", "program": "our DFT code", "energy_above_hull_meV_per_atom": 10, "magnetic_order": "none"}, "notes_on_the_results": {"notes": ["Within 1.5 eV of the Fermi level the density of states, per eV and atom and averaged over about 0.1 eV, is highest (2.03) at −1.35 eV. It stays above half of that from −2.23 to −0.73 eV, which reaches beyond those 1.5 eV. Within 1.5 eV of the Fermi level it is lowest (0.14) at +0.70 eV."]}, "run_times": {"this_property": ["Our DFT code, r²SCAN single point with density of states (8 atoms, 486 k-points, 2,816-point k-mesh for the density of states): 15 s on 16 vCPUs (AMD EPYC)."]}}